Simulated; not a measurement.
{"formula": "Na6InBr8", "space_group": "Fm-3m", "property": "electric field gradients and quadrupole couplings", "method": {"name": "r²SCAN+rVV10", "program": "dft", "known_error": "In our tests on 74 crystals, none a known magnet or with a U, 83 quadrupole couplings lay typically 10% from the measured ones, but small ones can be far off, and in four salts with nearly degenerate d orbitals Fe's Mössbauer splittings were mostly 1.6 to 3 times too large."}, "notes": ["The gradients are for atoms at rest. Vzz is the tensor's principal value of largest size. A coupling is the size of eQVzz/h, for the isotope's tabulated quadrupole moment Q (Stone, IAEA, INDC(NDS)-0833, 2021). A site's number counts its element's sites in the structure's order.", "Spin–orbit coupling is left out, which can move the gradients at and beside In. In our tests it moved some heavy elements' by next to nothing, and Bi's in Bi₂Se₃ by over half.", "The remaining notes are on the crystal's structure and ground state.", "r²SCAN+rVV10 can choose the wrong magnetic order, or give one to a crystal that really has none."], "caution": "Some of these results are doubtful; see the notes after them.", "values": {"sites": {"Na": {"Vzz_1e21_V_per_m2": -0.019, "asymmetry": 0.87, "isotope": "23Na", "quadrupole_coupling_size_MHz": 0.048, "highest_NQR_line_MHz": 0.027}, "In": {"Vzz_1e21_V_per_m2": 0.034, "asymmetry": 0.0, "isotope": "115In", "quadrupole_coupling_size_MHz": 0.635, "highest_NQR_line_MHz": 0.106}, "Br1": {"Vzz_1e21_V_per_m2": -0.008, "asymmetry": 0.0, "Vzz_axis": "along ⟨100⟩ (towards a neighbouring Na)", "isotope": "79Br", "quadrupole_coupling_size_MHz": 0.06, "highest_NQR_line_MHz": 0.03}, "Br2": {"Vzz_1e21_V_per_m2": 9.14, "asymmetry": 0.0, "Vzz_axis": "along ⟨100⟩ (towards a neighbouring In)", "isotope": "79Br", "quadrupole_coupling_size_MHz": 68.3, "highest_NQR_line_MHz": 34.1}}}, "structure": {"cell": {"a": 11.794}, "sites": [["Na", "24d", 0, 0.25, 0.25], ["In", "4a", 0, 0, 0], ["Br", "8c", 0.25, 0.25, 0.25], ["Br", "24e", 0.2471, 0, 0]], "relaxed_in": "r²SCAN+rVV10", "starting_structure": "a calculated one from the Alexandria database"}, "ground_state": {"method": "r²SCAN+rVV10", "program": "dft", "energy_above_hull_meV_per_atom": 40, "magnetic_order": "antiferromagnetic"}, "notes_on_the_results": {"notes": ["By Löwdin's projections, Br1's p orbital along the axis of Vzz holds 1.92 electrons, and the two across it 1.92 each on average; Br2's p orbital along the axis of Vzz holds 1.77 electrons, and the two across it 1.91 each on average. These counts move charge from anions to cations, so they compare only between sites with like neighbours, and to about 0.03 electron. In our tests an imbalance of under 0.2 electron followed the gradient poorly.", "The structure's symmetry would allow no gradient at Br1, but the magnetic order, or a distortion too slight to be shown, breaks that symmetry.", "The gradients are those of the magnetic state, whose order, uneven filling of the orbitals or slight distortion can give a site a gradient or an asymmetry that the structure's symmetry forbids. Where it makes a site's atoms differ, the largest is given. Vzz runs from +8.66 to +9.14 at Br2. An NQR line leaves out the hyperfine field of that order, which would split it.", "Where the asymmetry is near 1, Vzz's sign and axis say little.", "The remaining notes are on the crystal's structure and ground state.", "In r²SCAN+rVV10, a gap as narrow as this crystal's is often half the real one, or less."]}, "run_times": {"this_property": ["r²SCAN+rVV10 single point with electric field gradients (30 atoms, 64 k-points, spin-polarised): 37 s on 16 vCPUs (Intel Xeon).", "r²SCAN+rVV10 single point (30 atoms, 64 k-points, spin-polarised): 52 s on 16 vCPUs (Intel Xeon).", "Together these used 24 vCPU-minutes."]}}